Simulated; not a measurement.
{"formula": "Ra2UAmO6", "space_group": "C2/m", "property": "relaxed structure and formation energy", "method": {"name": "r²SCAN+U (U = 1 eV on uranium)", "program": "dft", "known_error": "On oxides and halides of Ce and uranium in our tests, it missed measured formation enthalpies by 0.04 eV per atom on average."}, "notes": ["DFT took every step of the relaxation. No distortion of lower symmetry was looked for, except any that an order of spins or orbitals brings, so the crystal may be unstable against one.", "The values with spin–orbit coupling rest on a further run, with no atom moved and the spins started along c. All the others leave it out.", "The hull is built from a list of measured and predicted phases of these elements, in the same method. Most of those were relaxed by a learned potential and then loosely by DFT, which in a few left the potential's cell as it was.", "The energies of the metals with a U, and of O₂, F₂ and Cl₂, each have a shift that is fitted to measured formation enthalpies.", "The density takes Am's mass number as 243.", "A label such as O1 counts that element's sites, in the structure's order.", "Nearly all the compounds of Am and Ra from which the hull is built are copies of like elements' compounds, so a missing competing phase is likelier than usual.", "A partly filled 5f shell has several states in r²SCAN, and a calculation can end in one that is up to 0.1 eV per atom above the lowest, with another gap and another ranking of the magnetic orders. In our tests against measurement, r²SCAN bound trivalent americium too weakly, by about 0.8 eV for each Am atom, and tetravalent by 0.4. So it can make americium divalent where it really isn't.", "Its gap is called direct or indirect in the zone of the magnetic cell, which is twice as large as the crystal's primitive cell and folds its bands. r²SCAN puts the filled 5f levels of americium too high and the empty ones too low, so the real gap may be much wider than r²SCAN's, as it was by 1.5 to 2 eV in our tests of three dioxides.", "Its two gaps alone don't show whether spin–orbit coupling has inverted the bands.", "The formation energy isn't corrected for spin–orbit coupling.", "With spin–orbit coupling a gap in r²SCAN+U is usually too narrow, unless the bands are inverted, so it needn't be nearer the real one than the gap without.", "r²SCAN+U can choose the wrong magnetic order, or give one to a crystal that really has none."], "caution": "Some of these results are doubtful; see the notes after them.", "structure": {"cell": {"a": 10.928, "b": 6.266, "c": 6.341, "beta": 125.29}, "sites": [["Ra", "4i", 0.2509, 0, 0.7553], ["U", "2a", 0, 0, 0], ["Am", "2d", 0, 0.5, 0.5], ["O", "4i", 0.2372, 0, 0.298], ["O", "8j", 0.0333, 0.2437, 0.7935]], "relaxed_in": "r²SCAN+U (U = 1 eV on uranium)", "before_relaxation": {"source": "a guess, made by putting other elements into another crystal's structure, with its cell estimated from like compounds, by learned potentials and a fit to DFT's volumes", "space_group": "P2_1/c", "cell": {"a": 6.282, "b": 6.307, "c": 10.852, "beta": 125.17}, "sites": [["Ra", "4e", 0.2428, 0.0204, 0.7497], ["U", "2a", 0, 0, 0], ["Am", "2d", 0.5, 0, 0.5], ["O", "4e", 0.1701, 0.2321, 0.4583], ["O", "4e", 0.2285, 0.712, 0.4612], ["O", "4e", 0.3141, 0.0158, 0.239]]}}, "values": {"formation_energy_eV_per_atom": -3.352, "energy_above_hull_meV_per_atom": 0, "band_gap_eV": 0.58, "gap_is_direct": true, "least_direct_gap_eV": 0.58, "density_g_per_cm3": 9.64, "volume_Å3_per_atom": 17.72, "magnetic_order": "antiferromagnetic", "kind_of_order_is_decided_in_this_method": false, "net_moment_μB_per_formula_unit": 0.0, "band_gap_with_spin_orbit_eV": 0.37, "dimensions_of_bonding": 3, "is_polar": false, "nearest_neighbours_Å": {"U–O": 2.15, "Am–O": 2.32, "Ra–O": 2.82}, "neighbours": {"Ra": "11 O at 2.82 to 3.41 Å [1 more O at 3.53 Å]", "U": "6 O (2 at 2.15 and 4 at 2.17 Å) [UO₆ octahedron]", "Am": "6 O (4 at 2.32 and 2 at 2.37 Å) [AmO₆ octahedron]", "O1": "1 U at 2.15 Å, 1 Am at 2.37 Å and 3 Ra (1 at 2.82 and 2 at 3.16 Å)", "O2": "1 U at 2.17 Å, 1 Am at 2.32 Å and 4 Ra (2 at 2.92 to 2.95 and 2 at 3.36 to 3.41 Å)"}, "shortest_distances_of_other_pairs_Å": {"Ra–U": 3.84, "Ra–Am": 3.85}, "lowest_mixture_of_other_formulas": [{"formula": "Ra17U11O42", "space_group": "P-1", "share_of_atoms": 0.438, "formation_energy_eV_per_atom": -3.324, "structure_is_by_analogy": true}, {"formula": "Ra3UO6", "space_group": "P2_1/c", "share_of_atoms": 0.312, "formation_energy_eV_per_atom": -3.179, "structure_is_by_analogy": true}, {"formula": "Am2O3", "space_group": "Ia-3", "share_of_atoms": 0.25, "formation_energy_eV_per_atom": -3.304}], "energy_above_that_mixture_meV_per_atom": -78}, "notes_on_the_results": {"notes": ["The crystal's relaxation began in space group P2_1/c with 20 atoms in the primitive cell, and ended within 0.03 Å of the higher symmetry of space group C2/m.", "Through its 11 O, Ra shares faces with 4 Ra, 3 U and 3 Am, edges with 2 Ra, 1 U and 1 Am, and corners with 10 Ra. Through its 6 O, U shares faces with 6 Ra, edges with 2 Ra, and corners with 6 Am. Through its 6 O, Am shares faces with 6 Ra, edges with 2 Ra, and corners with 6 U.", "The formation energy is relative to bcc Ra, uranium's fitted energy, distorted double hcp Am (antiferromagnetic in r²SCAN, unlike the real metal) and O₂'s fitted energy.", "Another structure of this formula, one built by analogy with a form of Ba₂SrUO₆, in space group P2_1/c, is level with the crystal, and has nearly the same volume.", "The moments on uranium and americium are the spins alone, without the orbital moment, which opposes the spin and is usually as large or larger. The real moments on uranium and americium, and their order, may be quite different, or they may vanish.", "Radium, uranium and americium have no stable isotopes, so this crystal is radioactive.", "The magnetic order is undecided, since the lowest states are too close to rank with confidence.", "In its magnetic order, a distortion strains the crystal by up to 0.6% and shifts atoms by up to 0.04 Å, which is averaged out in the structure that is given. Before that averaging, Am has 6 O (2 at 2.28 and 4 at 2.37 Å); U has 6 O (2 at 2.15, 2 at 2.16 and 2 at 2.19 Å).", "Occupations of the f shells' natural orbitals, out of 1 for each spin, with U = 1 eV on uranium: U, majority 1.00, 0.26 × 2, 0.21, 0.09, 0.08 × 2 and minority 0.18 × 2, 0.15, 0.08 × 3, 0.00. These 5f orbitals are found without spin–orbit coupling, which would mix them, so the real states are combinations of them.", "The electrons with a U may settle in several states, and this is the lowest that a search found in this cell."]}, "run_times": {"relaxation_and_ground_state": ["r²SCAN+U single point, 2 runs (20 atoms, 36 k-points, spin-polarised): 64 to 88 s each on 4 vCPUs (AMD EPYC).", "r²SCAN+U single point, 27 runs (spin-polarised): from 19 s (20 atoms, 60 k-points, light settings) to 7.0 min (40 atoms, 32 k-points, light settings) on 16 vCPUs, summing to 43 min.", "r²SCAN+U search for the lowest filling of the orbitals, 3 runs (spin-polarised, light settings): from 49 s (40 atoms, 4 k-points) to 3.1 min (20 atoms, 8 k-points) on 4 vCPUs (AMD EPYC), summing to 6.7 min.", "r²SCAN+U relaxation, 10 runs (spin-polarised): from 89 s (20 atoms, 120 k-points, 2 steps) to 65 min (40 atoms, 30 k-points, 31 steps) on 16 vCPUs, summing to 3.0 h.", "r²SCAN+U single point with band energies, 3 runs (20 atoms, spin-polarised): from 34 s (36 k-points, bands at 13 k-points) to 2.3 min (108 k-points, bands at 66 k-points) on 16 vCPUs, summing to 4.3 min.", "r²SCAN+U+SOC single point with band energies, 2 runs (20 atoms, 36 k-points): 5.8 min (bands at 13 k-points) and 50 min (with a search for the band edges over many further k-points) on 16 vCPUs.", "Together these used 77 vCPU-hours."]}}